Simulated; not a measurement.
{"fragment": "O", "formula": "O", "covered_by": "(MeCp)*, 3 in the cell, or 1.7 a nm²", "abbreviations": {"MeCp": "methylcyclopentadienyl, C6H7"}, "face": "Rh(211)", "about": "Part of a network of reactions for the thermal atomic layer deposition of Rh on itself. The slab was cut from the crystal at rev-vdW-DF2's lattice (a = 3.811 Å), and is 8.4 Å thick, with its lowest 50% of atoms held. It has (111) terraces three atoms wide, between (100) steps. In rev-vdW-DF2's tests of this slab with Cl, CO and an adatom, a finer k-mesh than the energies' moved an energy of adsorption by up to 0.02 eV (1.3%), a wider cell (where the site was the same) by 0.006 eV (0.4%), and more held layers by 0.03 eV (1.7%), where the percentages are of those energies' mean size. The clean slab has no moment in rev-vdW-DF2, but r²SCAN+rVV10 has a magnetic state that is 2 meV an atom lower, which isn't used.", "method": "Plane-wave PAW DFT in our DFT code. rev-vdW-DF2 made the structures and vibrations, from starts that learned potentials proposed, and r²SCAN+rVV10, optB88-vdW and RPBE are single points on those structures. optB88-vdW is close kin to rev-vdW-DF2, so their agreement shows little. RPBE has no dispersion, so it binds large fragments too weakly, to the slab and to each other. A star marks what is adsorbed. Energies are electronic, with no zero-point energy unless they say so. PET-MAD ran with D3 dispersion. The slab is Rh120, with its lowest 60 atoms held, in a cell of 1.78 nm² by 25 Å, with a dipole correction. Its k-mesh is 2×2 shifted for structures and 2×2 shifted for energies, which are extrapolated from a Gaussian smearing of 0.2 eV. Each energy had a search for lower electronic states. rev-vdW-DF2's also tested for a magnet, and the other methods have spin only where it found one. In a bond or a structure the slab's atoms are marked (s) and the layer's (l), and z is from the slab's highest atom under the layer alone. Atoms count as bonded within 1.22 times the sum of their covalent radii plus 0.1 Å, and hollows of different stacking aren't told apart. Wavenumbers are with the slab held still, so by the reduced mass the stretch of a bond to one of its atoms is too low, by up to about half where that atom is much the lighter. The layer is held still too, so the stretch of a heavy atom's bond to one of its light atoms can be several times too low. The layer's copies are spectators, and whatever the equation names is added to them. Every structure has that same count, which stay whole on the slab but are arranged anew, and its energy is taken against the layer alone, as its own search arranged it, which needn't be the lowest way. What is added can squeeze the spectators into the rest of a small cell, which can cost more than on a wide face at this coverage. Only a metal atom that is added, bare or in a complex, may bond to spectators, and not if one of its ligands is their like. Any other bond to one counts as another species, and so as another step. Whether such a layer would form, or last at a process's temperature, isn't tested here.", "the_layer_alone_in_rev-vdW-DF2": {"copies_by_their_bonds": {"C to 1 Rh (×5)": 3}}, "known_errors": ["Against 9 binding energies of H, O and small molecules on Ru, Rh and Ir, derived from measurements, the mean absolute error was 0.33 eV (29% of the mean size) in rev-vdW-DF2, 0.49 (43%) in r²SCAN+rVV10, 0.33 (29%) in optB88-vdW and 0.29 (25%) in RPBE. In rev-vdW-DF2, all of them were too strong. RPBE's error is mostly that of NH₃ and two alkanes, which it binds too weakly or not at all. In rev-vdW-DF2, 7 differences between them of over 0.2 eV (0.61 on average) were 25% off, and 100% had the right sign. So rev-vdW-DF2 missed our pass mark (0.2 eV and 25%, with differences under 50% off and 85% right in sign). Trends between faces are barely tested. No measured case had a halogen, a precursor or a large ligand, or was on Mo or a compound.", "That check is of clean faces. Among spectators only two values were checked, water's binding among O on Ru and CO's barrier to burning among O on Rh (with 0.44 of a layer, against the measured 0.5), and the mean absolute error was 0.18 eV (20% of the mean size) in rev-vdW-DF2, 0.33 (37%) in r²SCAN+rVV10, 0.18 (21%) in optB88-vdW and 0.27 (30%) in RPBE. These are too few for a pass.", "A lower arrangement may exist. A fragment that is no step's reactant has seldom had such a start.", "Of 161 random states and tops on covered faces, a search twice as long from another seed found one lower by over 0.1 eV for 29 (18%), by 1.12 eV at most, and only a higher one for 25. It found one for 1 of the 2 that had none.", "In 14 random cases with no spin in the narrower cells, VASP's r²SCAN+rVV10 gave the saddles' heights over their two ends within 0.008 eV of this program's on average (1.0% of their mean size), and 0.04 eV at worst."], "search": "The learned potential PET-MAD relaxed 66 starts, and then 32 changes to the lowest. Some were set aside, as a spectator broke up (4 starts); it bonded to a spectator (2 starts). Another learned potential relaxed the lowest again. DFT relaxed 4 of the proposed structures.", "reaction": "H2O(g) → O* + H2(g)", "its_energy_eV": {"covered": {"rev-vdW-DF2": 0.07, "r²SCAN+rVV10": 0.06, "optB88-vdW": 0.01, "RPBE": 0.43, "range": "0.42 eV, 295% of their mean size (0.06 eV without RPBE)", "signs": "too near zero to tell"}, "clean": {"rev-vdW-DF2": 0.09, "r²SCAN+rVV10": 0.11, "optB88-vdW": 0.03, "RPBE": 0.37}}, "rise_from_the_clean_face_eV": {"rev-vdW-DF2": -0.02, "r²SCAN+rVV10": -0.05, "optB88-vdW": -0.02, "RPBE": 0.06, "range": "0.11 eV, of values near zero (0.03 eV without RPBE)", "signs": "differ, but only by RPBE's"}, "in_rev-vdW-DF2": {"bonded": "O to 3 Rh", "bonded_on_the_clean_face": "O to 2 Rh", "bonds_to_the_slab_Å": {"O1–Rh(s)": [1.97, 1.97, 2.05]}, "bader_charge_e": -0.79, "work_function_eV": {"the_layer_alone": 4.05, "with_it": 4.09}, "wavenumbers_cm-1": "271 371 462", "to_the_nearest_spectators_Å": ["O1–H(l) 2.71", "O1–H(l) 3.92", "O1–H(l) 5.97"], "structure_Å": "O1 0.00 0.00 0.93; Rh(s) -1.20 -0.24 -0.72; Rh(s) 1.27 -1.17 -0.02; Rh(s) 0.72 1.56 -0.04; H(l) -0.62 2.11 2.52; H(l) -3.57 0.45 2.49; H(l) 3.30 4.92 1.60"}, "notes": ["Some of the clean face's values are from a cell of another width."], "run_times": ["a search for a fragment's layers with the learned potential PET-MAD (250 atoms): 10,582 s on 16 vCPUs (AMD EPYC).", "anneals by molecular dynamics, and relaxations with a learned potential, and not DFT (159 atoms): 96 s on one shared H100.", "relaxations with a learned potential, and not DFT, 2 runs (159 to 160 atoms): 1 to 2 s each on one shared H100.", "rev-vdW-DF2 relaxation of a slab in our DFT code, 8 runs (159 to 160 atoms): 344 to 1,196 s each on 16 vCPUs (AMD EPYC, Intel Xeon).", "rev-vdW-DF2 single point on a slab in our DFT code, with a search for lower electronic states, 5 runs (159 to 160 atoms): 113 to 1,054 s each on 16 vCPUs (AMD EPYC, Intel Xeon).", "a search for a fragment's poses with the learned potential PET-MAD (121 atoms): 64 s on 16 vCPUs (Intel Xeon).", "a search for a fragment's poses among spectators with the learned potential PET-MAD (160 atoms): 630 s on 16 vCPUs (Intel Xeon).", "r²SCAN+rVV10 single point on a slab in our DFT code, with a search for lower electronic states, 2 runs (159 to 160 atoms): 347 to 660 s each on 16 vCPUs (AMD EPYC, Intel Xeon).", "optB88-vdW single point on a slab in our DFT code, with a search for lower electronic states, 2 runs (159 to 160 atoms): 123 to 124 s each on 16 vCPUs (AMD EPYC, Intel Xeon).", "RPBE single point on a slab in our DFT code, with a search for lower electronic states, 2 runs (159 to 160 atoms): 81 to 156 s each on 16 vCPUs (AMD EPYC, Intel Xeon).", "rev-vdW-DF2 force constants of an adsorbate by finite differences in our DFT code (160 atoms): 1,018 s on 16 vCPUs (Intel Xeon)."]}